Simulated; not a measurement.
{"formula": "Ag3SbSe2S2", "space_group": "C2", "property": "point defect", "of": {"defect": "interstitial H"}, "method": {"name": "r²SCAN+rVV10 supercell at one k-point, searched from several starting structures in PBEsol, corrected for its size, and set against HSE06's band edges", "program": "VASP 6.6.1, with our DFT code for the band edges and the permittivity, and pydefect 0.10.1 for the correction"}, "notes": ["Charges from +1 to −1 were calculated, in a supercell of 48 atoms whose images lie 10.7 Å apart. There, at one mean-value k-point, away from Γ, VASP relaxed twelve defect structures with PBEsol, and then, with r²SCAN+rVV10, the best at each charge that the defect held. A relaxation stops, often at its first step in the second functional, once it is predicted to gain under 4 meV more in the first or 8 meV in the second, and that gain is counted. One that runs out of steps may have up to 50 meV left. The size correction (after Kumagai and Oba) uses a static permittivity of 10.7 to 14.6 by axis.", "H₂ is taken as no richer than at 1000 K and 1 bar, and all else is at 0 K. Steam and hydrogen's other gaseous compounds are counted only as solids at 0 K, so in a crystal that hydrogen reduces easily the true formation energy is higher.", "The remaining notes are on the crystal's structure and ground state.", "r²SCAN+rVV10 puts Cu's and Ag's filled d levels too high, so such a compound's gap is typically 0.6 to 1.1 eV too narrow, and can close."], "caution": "Some of these results are doubtful; see the notes after them.", "values": {"host_band_gap_eV": 1.08, "stable_charges": [1, 0, -1], "transition_levels": [{"charges": "+1/0", "above_valence_band_eV": 0.89, "below_conduction_band_eV": 0.19}, {"charges": "0/-1", "above_valence_band_eV": 0.92, "below_conduction_band_eV": 0.17}], "formation_energy_with_fermi_level_at_valence_band_top_eV": {"+1": 0.5, "0": 1.39, "-1": 2.3}, "formation_energy_with_fermi_level_in_mid_gap_eV": 1.04, "growth_for_these_energies": {"favours_the_defect": "most", "chemical_potentials_from_elements_at_0_K_eV": {"H": -0.71}, "in_equilibrium_with": ["H₂ gas at 1000 K and 1 bar"]}, "unpaired_electrons": {"+1": 0, "0": 1, "-1": 0}, "capture_of_a_carrier": {"charge_before": 0, "captures": "hole", "zero_phonon_line_eV": 0.89, "relaxation_energy_eV": 0.42, "mean_phonon_energy_meV": 23, "huang_rhys_factor": null, "classical_barrier_to_nonradiative_capture_eV": 0.13, "emission_peak_if_radiative_eV": 0.47, "emission_width_at_300_K_eV": 0.36}}, "structure": {"cell": {"a": 12.639, "b": 5.698, "c": 6.149, "beta": 118.61}, "sites": [["Ag", "2a", 0, 0, 0], ["Ag", "4c", 0.2191, 0.3434, 0.2694], ["Sb", "2b", 0, 0.4438, 0.5], ["Se", "4c", 0.1435, 0.169, 0.8354], ["S", "4c", 0.1099, 0.6717, 0.3511]], "relaxed_in": "r²SCAN+rVV10", "starting_structure": "a calculated one from the Open Quantum Materials Database"}, "ground_state": {"method": "r²SCAN+rVV10", "program": "our DFT code", "energy_above_hull_meV_per_atom": 42, "magnetic_order": "none"}, "notes_on_the_results": {"notes": ["Aligned by the mean electrostatic potential, HSE06's valence-band top lies 0.38 eV below r²SCAN+rVV10's, and its conduction-band bottom 0.17 eV above r²SCAN+rVV10's, whose gap is 0.53 eV with the supercell's settings. These values leave out spin–orbit coupling, which hardly changes the ground state's gap. Unless it is said below, a deep level stays put while those edges move, so its depth changes by that edge's shift.", "At a charge of +1, it has 1 S at 1.36 Å, and one Ag atom has moved 0.7 Å away from it. At a charge of 0, with one unpaired electron and 75% of the atoms' spin on two S, one Se and one Sb, it has 1 S at 1.36 Å. At a charge of −1, it has 1 S at 1.36 Å, and one S atom has moved 0.9 Å off its site.", "At a charge of 0 the defect can capture a hole from the valence-band top, which frees 0.89 eV. The atoms then move, by 9.3 amu^½ Å in mass-weighted distance, and give 0.42 eV to phonons, so the emission peaks at 0.47 eV. Of that relaxation, 0.02 eV is the correction for the cell's size, mostly for the ions' polarisation beyond it. The motion and its forces are only those within the cell. By the forces that set off that motion, the phonons' mean energy is 23 meV, and so the Huang–Rhys factor is 18. That makes the band 0.23 eV wide at half its height in the cold, and 0.36 eV at 300 K. The two states' parabolas cross 0.13 eV up, which is the classical barrier to capture without light. Any error in HSE06's gap passes into these energies. Stiff modes rule the phonons' mean energy, and far softer ones the atoms' motion, so that Huang–Rhys factor can't be trusted. In our tests in GaN, this method's emission peaks were 0.15 to 0.9 eV too low.", "In r²SCAN+rVV10 the lowest state at a charge of −1 came from the proton's own structure, and lies 0.26 eV below the best from the other starting structures. From +1 to that state the H stays bonded to S, and one Sb–S bond lengthens from 2.48 to 2.85 Å.", "H is bonded at −1 as it is at +1, so it isn't a hydride there, and the two electrons are on the host.", "The level (0/−1) lies inside r²SCAN's own conduction band, and would leave the gap if it moved with that edge to HSE06's. The charge 0 is stable by only 0.01 eV, which is within this method's error, so it may not be stable at all. Only its likeliest places were calculated, so a lower one may have been missed. Only the nearest neighbours are listed, so longer bonds may be left out.", "The remaining notes are on the crystal's structure and ground state.", "The crystal's relaxation moved far from the starting structure."], "on_the_method": {"known_error": "This sort of defect wasn't checked systematically, but donors' levels deeper than 0.1 eV were 0.4 eV from measured ones on average, and anion vacancies' 0.6 eV; formation energies were 0.5 eV off for Schottky and Frenkel pairs, nearly all in halides, and a like calculation of neutral oxygen vacancies was 0.8 eV off."}}, "run_times": {"this_property": ["Our DFT code, r²SCAN single point, 2 runs (8 atoms): 22 s (200 k-points) and 46 s (48 k-points) on 4 vCPUs.", "Our DFT code, r²SCAN single point with band energies (8 atoms, 120 k-points, bands at 172 k-points): 19 s on 16 vCPUs (AMD EPYC).", "Our DFT code, r²SCAN single point with band energies (8 atoms, 120 k-points, bands at 5 k-points): 25 s on 4 vCPUs (AMD EPYC).", "Our DFT code, HSE06 single point with band energies (8 atoms, 75 k-points, bands at 2 k-points): 96 s on 16 vCPUs (AMD EPYC).", "Our DFT code, r²SCAN single point with band energies (8 atoms, 5×5×5 k-mesh, bands at 4 k-points): 16 s on 4 vCPUs (AMD EPYC).", "Our DFT code, r²SCAN DFPT Γ-point phonons, permittivity and Born charges with their ground state (8 atoms, 200 k-points, further k-points of its own for the field's response): 2.3 min on 16 vCPUs (AMD EPYC).", "pydefect, finite-size charge corrections, 18 runs: 2 to 4 s each on 4 vCPUs (AMD EPYC), summing to 43 s.", "Its runs, timed or not, include those on the perfect crystal, and any on an element, but not those behind its hull of competing phases."]}}